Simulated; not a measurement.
{"formula": "La2ZnSn", "space_group": "P2_1/m", "property": "electric field gradients and quadrupole couplings", "method": {"name": "r²SCAN", "program": "dft", "known_error": "These runs use the DFT code's usual PAW data, as the ground state did."}, "notes": ["The gradients are for atoms at rest. Vzz is the tensor's principal value of largest size. A coupling is the size of eQVzz/h, for the isotope's tabulated quadrupole moment Q (Stone, IAEA, INDC(NDS)-0833, 2021). A site's number counts its element's sites in the structure's order.", "Spin–orbit coupling is left out, which can move the gradients at and beside Sn. In our tests it moved some heavy elements' by next to nothing, and Bi's in Bi₂Se₃ by over half.", "The gradients are those of the magnetic state, whose order, uneven filling of the orbitals or slight distortion can give a site a gradient or an asymmetry that the structure's symmetry forbids. Where it makes a site's atoms differ, the largest is given. An NQR line leaves out the hyperfine field of that order, which would split it.", "The remaining notes are on the crystal's structure and ground state.", "r²SCAN can give a metal moments that are too large, or that the real one lacks, and can choose the wrong order."], "caution": "Some of these results are doubtful; see the notes after them.", "structure": {"cell": {"a": 6.42, "b": 4.42, "c": 9.119, "beta": 110.4}, "sites": [["La", "2e", 0.203, 0.25, 0.4164], ["La", "2e", 0.7256, 0.25, 0.9394], ["Zn", "2e", 0.153, 0.25, 0.7863], ["Sn", "2e", 0.6379, 0.25, 0.2909]], "relaxed_in": "r²SCAN", "starting_structure": "a calculated one from the Alexandria database"}, "values": {"sites": {"La1": {"Vzz_1e21_V_per_m2": -2.2, "asymmetry": 0.01, "Vzz_axis": "towards a neighbouring Sn", "isotope": "139La", "quadrupole_coupling_size_MHz": 11.0, "highest_NQR_line_MHz": 2.35}, "La2": {"Vzz_1e21_V_per_m2": 2.22, "asymmetry": 0.01, "Vzz_axis": "towards a neighbouring Zn", "isotope": "139La", "quadrupole_coupling_size_MHz": 11.1, "highest_NQR_line_MHz": 2.37}, "Zn": {"Vzz_1e21_V_per_m2": 3.0, "asymmetry": 0.75, "isotope": "67Zn", "quadrupole_coupling_size_MHz": 8.86, "highest_NQR_line_MHz": 2.44}, "Sn": {"Vzz_1e21_V_per_m2": 5.34, "asymmetry": 0.75}}}, "ground_state": {"method": "r²SCAN", "program": "dft", "energy_above_hull_meV_per_atom": 53, "magnetic_order": "antiferromagnetic"}, "notes_on_the_results": {"notes": ["At Zn and Sn, a coarser mesh of k-points may change the gradient by up to a quarter, or by 0.04 × 10²¹ V/m² where it is small."]}, "run_times": {"this_property": ["r²SCAN single point with electric field gradients (16 atoms, 384 k-points, spin-polarised): 3.3 min on 16 vCPUs (Intel Xeon).", "r²SCAN single point with electric field gradients on a coarser k-mesh as a check (16 atoms, 192 k-points, spin-polarised): 94 s on 16 vCPUs (Intel Xeon).", "Together these used 78 vCPU-minutes."]}}